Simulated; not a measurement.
{"formula": "MoO3Cl", "space_group": "P1", "property": "spin–orbit splittings at the band edges", "method": {"name": "r²SCAN with spin–orbit coupling", "program": "dft", "known_error": "In our tests on 11 semiconductors with no atom heavier than tellurium, r²SCAN's split-off energies were typically 5% under the measured ones (in Carrier and Wei, arXiv:cond-mat/0403409), while its gaps are usually too narrow, and its spin splittings have had only one test against measurement (Sakano et al., arXiv:1205.3005)."}, "notes": ["The bands, and so the gap, were made self-consistent with spin–orbit coupling, with no atom moved.", "Coordinates of k are in the reciprocal axes of the conventional cell."], "caution": "The crystal's structure or ground state is in some doubt; see the notes after the results.", "values": {"r²SCAN_gap_without_the_coupling_eV": 1.0, "r²SCAN_gap_with_the_coupling_eV": 1.0, "valence_top_at": "zone-boundary point k = (0.5, 0, 0)", "conduction_bottom_at": "zone-boundary point k = (0, 0, 0.5)", "valence_spin_splitting_meV": 0, "valence_spin_splitting_coefficient_α_eV_Å": "under 0.05", "conduction_spin_splitting_meV": 0, "conduction_spin_splitting_coefficient_α_eV_Å": "under 0.05"}, "structure": {"cell": {"a": 3.769, "b": 7.148, "c": 7.5, "alpha": 62.18, "beta": 80.53, "gamma": 90.1}, "sites": [["Mo", "1a", 0, 0, 0], ["Mo", "1a", 0.1839, 0.5734, 0.8486], ["O", "1a", 0.0808, 0.7629, 0.9555], ["O", "1a", 0.1018, 0.2937, 0.89], ["O", "1a", 0.2646, 0.7232, 0.5937], ["O", "1a", 0.5613, 0.0226, 0.9367], ["O", "1a", 0.6208, 0.534, 0.9135], ["O", "1a", 0.9266, 0.9069, 0.2542], ["Cl", "1a", 0.61, 0.441, 0.4385], ["Cl", "1a", 0.7901, 0.2029, 0.3886]], "relaxed_in": "r²SCAN+rVV10", "starting_structure": "a calculated one from the Alexandria database"}, "ground_state": {"method": "r²SCAN+rVV10", "program": "dft", "energy_above_hull_meV_per_atom": 86, "magnetic_order": "none"}, "notes_on_the_results": {"notes": ["Without the coupling, neither edge is a threefold level that lies clear of the other bands, so no split-off energy is given.", "Spins at the valence edge: the band's two branches lie within 1 meV of each other. Near the zone-boundary point k = (0.5, 0, 0) they have no splitting that is linear in k, or one with a coefficient under 0.05 eV Å.", "Spins at the conduction edge: the band's two branches lie within 1 meV of each other. Near the zone-boundary point k = (0, 0, 0.5) they have no splitting that is linear in k, or one with a coefficient under 0.05 eV Å. The fit gives about 0.014, which is too small to be resolved here.", "The remaining notes are on the crystal's structure and ground state.", "The crystal's relaxation moved far from the starting structure.", "At its size, the gap in r²SCAN+rVV10 is typically 20 to 40% too narrow, by our tests, and can be under half the real one."]}, "run_times": {"this_property": ["r²SCAN single point (10 atoms, 54 k-points): 8 s on 4 vCPUs (Intel Xeon).", "r²SCAN single point (10 atoms, 240 k-points): 12 s on 16 vCPUs (Intel Xeon).", "r²SCAN single point with band energies (10 atoms, 54 k-points, bands at 197 k-points): 10 s on 16 vCPUs (Intel Xeon).", "r²SCAN single point with band energies, 2 runs (10 atoms, 54 k-points): 19 s (bands at 37 k-points) and 20 s (bands at 15 k-points) on 4 vCPUs (Intel Xeon).", "r²SCAN+SOC single point with band energies (10 atoms, 54 k-points, with a search for the band edges over many further k-points): 49 s on 16 vCPUs (Intel Xeon).", "Together these used 22 vCPU-minutes."]}}